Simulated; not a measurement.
{"formula": "WN2", "space_group": "Fd-3m", "property": "infrared spectrum", "method": {"name": "r²SCAN, from the harmonic vibrations at Γ and the Born charges", "program": "dft", "known_error": "In our tests of r²SCAN on 200 measured infrared and Raman lines of 41 crystals, half of the frequencies were within 1.6% and nine in ten within 7%, soft ones worst, but no intensity was compared with a measurement."}, "notes": ["Only a few kinds of bond are examined in naming a mode's motion, so it may also stretch others.", "The lines are at their harmonic, transverse frequencies. Stability away from Γ wasn't calculated. Intensities are areas, averaged over directions and for a mole of the formula as it's written. A relative one has the largest as 100, and is null where symmetry forbids the line. Only the main shares of the kinetic energy are given.", "The values leave out spin–orbit coupling."], "caution": "The crystal's structure or ground state is in some doubt; see the notes after the results.", "values": {"infrared_active_lines": 2, "strongest_line_cm-1": 648, "its_intensity_km_per_mol": 29085, "total_intensity_km_per_mol": 29119, "highest_polar_longitudinal_frequency_cm-1": 1076, "lines": [{"frequency_cm-1": 65, "symmetry": "T2u", "relative_intensity": null, "raman_active": false, "kinetic_energy": "N 100%"}, {"frequency_cm-1": 302, "symmetry": "T2g", "relative_intensity": null, "raman_active": true, "kinetic_energy": "W 100%"}, {"frequency_cm-1": 343, "symmetry": "T1u", "relative_intensity": 0, "raman_active": false, "kinetic_energy": "N 92%"}, {"frequency_cm-1": 369, "symmetry": "Eu", "relative_intensity": null, "raman_active": false, "kinetic_energy": "N 100%"}, {"frequency_cm-1": 648, "symmetry": "T1u", "relative_intensity": 100, "raman_active": false, "kinetic_energy": "N 95%", "motion": "stretches W–N"}, {"frequency_cm-1": 1251, "symmetry": "A2u", "relative_intensity": null, "raman_active": false, "kinetic_energy": "N 100%", "motion": "stretches W–N"}]}, "structure": {"origin_choice": 2, "cell": {"a": 8.504}, "sites": [["W", "8a", 0.125, 0.125, 0.125], ["N", "16c", 0, 0, 0]], "relaxed_in": "r²SCAN", "starting_structure": "a calculated one from the Materials Project"}, "ground_state": {"method": "r²SCAN", "program": "dft", "energy_above_hull_meV_per_atom": 166, "magnetic_order": "none"}, "notes_on_the_results": {"notes": ["By symmetry, the optical modes are T2g, seen in Raman spectra alone; 2T1u, seen in infrared spectra alone; and A2u + Eu + T2u, seen in neither.", "The Born charges, as means over directions and each element's atoms, are 10.27 for W and −5.13 for N. A line's dipole needn't follow from the mean Born charges, since their principal values run from −14.01 to −0.70 for N. A flat surface's strongest phonon polariton, at which the permittivity is −1, lies at 1040 cm⁻¹.", "The remaining notes are on the crystal's structure and ground state.", "The crystal's relaxation began in space group Pna2_1 with 12 atoms in the primitive cell, and ended within 0.03 Å of the higher symmetry of space group Fd-3m.", "Another structure of this formula, one from the Materials Project in space group P6_3/mmc, lies 59 meV per atom below the crystal.", "At its size, the gap in r²SCAN is typically 20 to 40% too narrow, by our tests, and can be under half the real one."]}, "run_times": {"this_property": ["r²SCAN DFPT Γ-point phonons, permittivity and Born charges with their ground state (6 atoms, 5×5×5 k-mesh, 8×8×8 k-mesh for the density and further k-points of its own for the field's response): 99 s on 4 vCPUs (Intel Xeon)."]}}